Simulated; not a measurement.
{"formula": "Na5SnP3", "space_group": "P2_1/c", "property": "lattice thermal conductivity", "of": {"temperature_K": 600}, "method": {"name": "the phonons' Boltzmann equation with three-phonon, four-phonon and isotope scattering, and wave-like tunnelling between branches, on forces from r²SCAN", "program": "The DFT code, phono3py 4.13 and FourPhonon 1.3, with our own scripts for the force constants", "known_error": "In our tests near 300 K, some in PBEsol, crystals that were too anharmonic for this method or had imaginary modes came out at 0.3 to 4 times the measured value."}, "notes": ["An element's sites are numbered in the order in which the structure lists them.", "Wavevectors q are in the reciprocal axes of the conventional cell.", "The values leave out spin–orbit coupling.", "The remaining notes are on the crystal's structure and ground state.", "The gap in r²SCAN is typically 20 to 30% too narrow, by our tests."], "caution": "Some of these results are doubtful; see the notes after them.", "structure": {"cell": {"a": 8.275, "b": 7.417, "c": 15.613, "beta": 121.54}, "sites": [["Na", "4e", 0.0037, 0.1611, 0.0817], ["Na", "4e", 0.092, 0.0028, 0.761], ["Na", "4e", 0.2545, 0.5202, 0.0887], ["Na", "4e", 0.3158, 0.6437, 0.7426], ["Na", "4e", 0.41, 0.0383, 0.0883], ["Sn", "4e", 0.3374, 0.1468, 0.4105], ["P", "4e", 0.0604, 0.2334, 0.9175], ["P", "4e", 0.3368, 0.703, 0.9295], ["P", "4e", 0.3597, 0.2441, 0.2633]], "relaxed_in": "r²SCAN", "starting_structure": "a measured one from the Crystallography Open Database"}, "values": {"conductivity_W_per_m_K": null}, "ground_state": {"method": "r²SCAN", "program": "dft", "energy_above_hull_meV_per_atom": 0, "magnetic_order": "none"}, "notes_on_the_results": {"notes": ["The conductivity isn't settled, since in displacements as large as thermal motion's at 600 K the cubic forces are 34.5% of the harmonic ones, and we trust force constants of the lattice at rest only up to 30%. The fitted force constants give no imaginary phonon.", "Its phonons' widths are on average 11.0% of their frequencies, where we trust this perturbation theory only up to 8%. Without four-phonon scattering, whose calculated rates are unsure once they are so high, the mean width would be 6.2%. The solution itself came to 0.55 W/(m K), as a mean over directions. That and the figures below may be far off, and count as no values. In our tests, crystals that were too anharmonic mostly came out at 0.4 to 0.9 times their measured conductivities, but CuI at 4 times. The force constants were fitted to the forces in 70 randomly displaced supercells, with Born charges found by perturbation theory with r²SCAN.", "By direction, the solution came to 0.64 W/(m K) along a, 0.50 along b and 0.52 along c, and its principal values are 0.50, 0.50 and 0.64. The lowest lies 5° from the normal to a and b.", "The heat capacity is 1.80 MJ/(m³ K). In displacements as large as classical thermal motion's, the cubic forces are 35% of the harmonic ones. The strongest bonds set that figure, which says little of a loosely held atom. Over all the modes, most of which carry little heat, the phonons' widths are on average 11.0% of their frequencies, and would be 6.2% without four-phonon scattering. Four-phonon collisions make 30% of the scattering of those that carry the heat.", "Half of the heat is carried by phonons below 37 cm⁻¹, and nine tenths below 167, in a spectrum that reaches 343. Half is carried by free paths of over 3.3 nm, in modes that hold 0.51% of the heat capacity. Half is carried by phonons that are faster than 2.4 km/s, and half by those that live longer than 1.5 ps. These medians follow whichever modes still carry the heat, so more scattering can raise them.", "By frequency, in steps of 25 cm⁻¹ from zero, the shares of the heat are 26, 41, 10, 3, 3, 4, 4, 2, 1 and 0%, with 5% above 250. By branch, counted from the lowest at each wavevector, the first 6 carry 23, 27, 16, 4, 4 and 1%, and the other 102 together 24%.", "These are the 8 modes with the largest shares of the heat on this mesh of 147 wavevectors, each with its number of equivalent wavevectors, its frequency, speed and lifetime, and their joint share: branch 3 at q = (1/7, 0, 0), ×2, 32 cm⁻¹, 4.5 km/s, 3.8 ps, 5.0%; branch 2 at q = (0, 1/7, 0), ×2, 18 cm⁻¹, 2.7 km/s, 8.7 ps, 4.1%; branch 1 at q = (1/7, 0, 0), ×2, 18 cm⁻¹, 2.7 km/s, 8.7 ps, 3.9%; branch 2 at q = (1/7, 0, 0), ×2, 19 cm⁻¹, 2.7 km/s, 7.2 ps, 3.3%; branch 3 at q = (1/7, 0, −1/3), ×2, 35 cm⁻¹, 4.4 km/s, 2.2 ps, 3.2%; branch 1 at q = (1/7, 0, −1/3), ×2, 19 cm⁻¹, 2.5 km/s, 6.9 ps, 3.0%; branch 1 at q = (1/7, 1/7, 0), ×4, 23 cm⁻¹, 2.4 km/s, 3.6 ps, 2.2%; branch 2 at q = (1/7, 1/7, −1/3), ×4, 26 cm⁻¹, 2.5 km/s, 2.8 ps, 2.1%. The modes nearest Γ also stand for the longer waves that the mesh misses, so their shares, and those of the lowest frequencies, depend on the mesh. The four-phonon rates are sampled at random, so the lifetime and share of a mode that is scattered mostly that way can be far off.", "It would be 20% higher without four-phonon scattering, the same with one isotope of each element, and the same by relaxation times, which treat every collision as resisting the flow. Tunnelling between modes gives 65% of it, or 0.36 W/(m K), which is left out of the shares of the heat above. Our own correction for the longest sound waves, which phono3py's mesh samples poorly, gives 6% of the conductivity. In grains of 100 nm, whose walls scatter every phonon, it is 0.53 W/(m K), or 96% as much. That includes 0.36 W/(m K) of tunnelling, which was calculated again with the walls' scattering added to the modes' widths. Of the heat in those grains, tunnelling aside, half is carried below 39 cm⁻¹ and nine tenths below 171, and the lowest three branches carry 64%. With tunnelling, the conductivity within such a grain is 0.62 W/(m K) along a, 0.49 along b and 0.51 along c. Tunnelling isn't calculated again for the mean values without four-phonon scattering and with one isotope of each element, but is held at 0.36 W/(m K).", "By the fitted force constants, the lowest optical mode at Γ is 55 cm⁻¹, with 42% of its kinetic energy on Sn, 34% on Na (21% on Na5) and 24% on P; and the lowest mode of the waves that double the cell, at q = (0, 0, 1/2), is 29 cm⁻¹, with 36% of its kinetic energy on Sn, 36% on Na and 28% on P. Under 40 cm⁻¹ the fit can be off by tens of cm⁻¹, and can hide a weak instability. A mode can be low because its atoms are heavy, so these shares needn't show which atom is held most loosely.", "At 600 K its phonons are strongly damped. Heat then also shifts their frequencies, which is left out, and can change the value by a third or more.", "A separate calculation of its harmonic spectrum, by frozen waves, found no imaginary mode at its own wavevectors."]}, "run_times": {"this_property": ["Drawing of randomly displaced supercells: 4 s on 4 vCPUs (AMD EPYC).", "r²SCAN single point, 74 runs: from 12 s (108 atoms, 4 k-points) to 2.3 min (180 atoms, 4 k-points) on 16 vCPUs, summing to 54 min.", "r²SCAN DFPT permittivity and Born charges with their ground state (36 atoms, 24 k-points, 75-point k-mesh for the density and further k-points of its own for the field's response): 5.7 min on 16 vCPUs (Intel Xeon).", "phono3py and FourPhonon, phonon Boltzmann transport with three-phonon scattering and randomly sampled four-phonon processes, after a fit of force constants to given forces (36 atoms, 147 three-phonon q-points): 12 min on 16 vCPUs (AMD EPYC).", "Together these used 19 vCPU-hours."]}}